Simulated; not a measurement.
{"formula": "Ti3Pt", "space_group": "Pm-3n", "property": "surface energy and work function", "of": {"face": "(1 1 1)", "terminations": ["Pt, with 3 Ti at 0.73 Å beneath it as cut", "3 Ti, with Pt at 0.73 Å beneath it as cut"]}, "method": {"name": "r²SCAN on a slab", "program": "dft"}, "notes": ["The cut breaks 34.2 Ti–Ti (2.52 to 3.08 Å) and 27.3 Ti–Pt (2.81 Å) bonds per nm², for the two new faces together.", "The slab's two sides differ, so its energy and stress are their means, and any pair of numbers is in the order of the terminations.", "The slab is bare and stoichiometric. A learned potential (PET-OMat) chose its cut and starting positions, from which r²SCAN relaxed it, with its middle held.", "The values leave out spin–orbit coupling."], "caution": "Some of these results are doubtful; see the notes after them.", "structure": {"cell": {"a": 5.034}, "sites": [["Ti", "6c", 0.25, 0, 0.5], ["Pt", "2a", 0, 0, 0]], "relaxed_in": "r²SCAN", "starting_structure": "a measured one from the Crystallography Open Database", "slab": {"atoms": 32, "thickness_A": 11.6, "surface_cell": {"a": 7.12, "b": 7.12, "gamma": 60.0}}}, "values": {"mean_surface_energy_J_per_m2": null, "work_function_eV": null}, "ground_state": {"method": "r²SCAN", "program": "dft", "energy_above_hull_meV_per_atom": 0, "magnetic_order": "ferrimagnetic", "kind_of_order_is_decided_in_this_method": false}, "notes_on_the_results": {"notes": ["The slab, or the cell that it's set against, may not have kept the crystal's state of spins and orbitals. So its figures are unreliable, and none is given as a value.", "The remaining notes are on the crystal's structure and ground state.", "The magnetic order is undecided, since the lowest states are too close to rank with confidence. DFT often gives a metal weak moments that the real one lacks, so this one's may not be real."], "on_the_method": {"known_error": "None applies, since it gives no value."}}, "run_times": {"this_property": ["The learned potential PET-OMat, first guess at the structure, which DFT may not use (8 atoms): 7 s on 4 vCPUs (Intel Xeon).", "The learned potential PET-OMat, screening and relaxations of candidate slabs, 3 runs (at most 96 atoms): from 36 s (1 face) to 99 s (8 faces) on 16 vCPUs, summing to 3.0 min.", "r²SCAN relaxation in a fixed cell, 3 runs (spin-polarised, cell with vacuum): from 17 min (24 atoms, 64 k-points, 6 steps) to 1.8 h (48 atoms, 36 k-points, 10 steps) on 16 vCPUs, summing to 3.3 h.", "r²SCAN relaxation in a fixed cell (24 atoms, 48 k-points, spin-polarised, cell with vacuum, 5 steps): 24 min on 32 vCPUs (AMD EPYC).", "r²SCAN single point, with its SCF unconverged, 4 runs (spin-polarised, cell with vacuum): from 8.7 min (24 atoms, 121 k-points) to 38 min (48 atoms, 64 k-points) on 16 vCPUs (AMD EPYC), summing to 85 min.", "r²SCAN single point, 4 runs (spin-polarised, cell with vacuum): from 11 min (24 atoms, 88 k-points) to 2.0 h (48 atoms, 64 k-points) on 32 vCPUs, summing to 4.1 h.", "r²SCAN single point, 4 runs (spin-polarised): from 56 s (16 atoms, 832 k-points) to 2.0 min (8 atoms, 1,672 k-points) on 16 vCPUs, summing to 5.6 min.", "r²SCAN relaxation in a fixed cell, with its SCF unconverged, 6 runs (spin-polarised, cell with vacuum): from 15 min (24 atoms, 48 k-points) to 84 min (48 atoms, 32 k-points) on 16 vCPUs, summing to 5.2 h.", "r²SCAN relaxation in a fixed cell, out of memory, 2 runs (spin-polarised, cell with vacuum): 6 s (64 atoms, 18 k-points) and 9 s (48 atoms, 32 k-points) on 32 vCPUs (Intel Xeon).", "r²SCAN relaxation in a fixed cell, unfinished (48 atoms, 24 k-points, spin-polarised, cell with vacuum): 5.0 h on 32 vCPUs (AMD EPYC).", "Together these used 467 vCPU-hours.", "These runs were for 7 cuts of its faces together."]}}